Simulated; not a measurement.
{"formula": "KCl", "space_group": "Fm-3m", "property": "the elastic constants, and the bulk, shear and Young's moduli", "method": {"name": "small strains, starting from the crystal as relaxed in rev-vdW-DF2", "program": "VASP 6.6.1", "run_in": "rev-vdW-DF2", "as_run": ["VASP strained the relaxed crystal, in rev-vdW-DF2."], "in_general": "The cell is strained slightly along each independent direction, its atoms are relaxed, and the elastic constants are read from the stresses, in the ground state's own method and magnetic order. The moduli are Hill's means for a dense polycrystal at 0 K. They say how a perfect crystal gives at first, and nothing of when it yields or breaks. Our DFT code, VASP or ABINIT gives the forces and stresses, and our own scripts fit the constants to them. Outside our DFT code they also relax the atoms, and they correct VASP's stress for its cutoff."}, "notes": ["VASP strained the relaxed crystal, in rev-vdW-DF2."], "caution": "Some of these results are doubtful; see the notes after them.", "structure": {"cell": {"a": 6.261}, "sites": [["K", "4a", 0, 0, 0], ["Cl", "4b", 0.5, 0.5, 0.5]], "relaxed_in": "rev-vdW-DF2", "starting_structure": "a measured one from the Crystallography Open Database"}, "values": {"bulk_modulus_in_GPa": 19, "shear_modulus_in_GPa": 11, "Young's_modulus_in_GPa": 27}, "notes_on_the_results": {"notes": ["Elastic constants in GPa (atoms relaxed under strains of about 1%): C₁₁ = 47.8, C₁₂ = 5.0, C₄₄ = 6.3.", "A polycrystal, by Hill's mean: bulk modulus 19.2 GPa, shear modulus 10.5 GPa, Young's modulus 26.7 GPa, Poisson's ratio 0.27. The crystal is so anisotropic that the mean is only a rough guide, since Reuss's and Voigt's bounds put the shear modulus between 8.7 and 12.3 GPa."]}, "run_times": {"this_calculation": ["The learned potential PET-OMat, finite-difference Hessian to precondition DFT's relaxation, 2 runs (2 atoms): 1 s each on 4 vCPUs (AMD EPYC).", "VASP, rev-vdW-DF2 relaxation in a fixed cell for the elastic constants, 2 runs (2 atoms, 7×7×7 k-mesh, 1 step): 12 to 13 s each on 16 vCPUs (AMD EPYC).", "Together these used 6.8 vCPU-minutes."]}}